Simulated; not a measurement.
{"formula": "KSr2YI8", "space_group": "P2/m", "property": "Bader charges", "method": {"name": "r²SCAN+rVV10, with Bader's analysis of the density", "program": "our DFT code", "known_error": "In our tests on over 100 crystals, our DFT code's and VASP's mean charges of an element differed by 0.01 e in the median, and by about 0.3 e at most, in perchlorates, where our DFT code's match a calculation with all the electrons."}, "notes": ["A Bader charge is not an oxidation state: in a salt it's usually smaller, and in an alloy it also counts how the atoms share the space.", "Our own script averages the atoms' charges, and gives any maximum of the density on a bond between two like atoms of a non-metal or metalloid to those atoms.", "The values leave out spin–orbit coupling.", "The remaining notes are on the crystal's structure and ground state.", "The gap of a halide in r²SCAN+rVV10 is typically 25 to 35% too narrow, by our tests.", "With spin–orbit coupling a gap in r²SCAN+rVV10 is usually too narrow, so it needn't be nearer the real one than the gap without."], "values": {"mean_charges_e": {"K": 0.82, "Sr": 1.56, "Y": 2.0, "I": -0.74}, "mean_basin_volumes_Å3": {"K": 22.1, "Sr": 20.9, "Y": 16.1, "I": 56.1}}, "structure": {"cell": {"a": 7.227, "b": 9.729, "c": 7.704, "beta": 90.12}, "sites": [["K", "1a", 0, 0, 0], ["Sr", "2l", 0.5, 0.2496, 0.5], ["Y", "1b", 0, 0.5, 0], ["I", "2m", 0.252, 0, 0.6394], ["I", "2n", 0.2357, 0.5, 0.6651], ["I", "4o", 0.2469, 0.2801, 0.1475]], "relaxed_in": "r²SCAN+rVV10", "starting_structure": "a calculated one from the Alexandria database"}, "ground_state": {"method": "r²SCAN+rVV10", "program": "our DFT code", "energy_above_hull_meV_per_atom": 58, "magnetic_order": "none"}, "notes_on_the_results": {"notes": ["The basins leave out 2% of the cell, where the density is under 0.001 electrons per bohr³."]}, "run_times": {"this_property": ["Our DFT code, r²SCAN+rVV10 single point with Bader charges (12 atoms, 72 k-points): 31 s on 16 vCPUs (Intel Xeon)."]}}